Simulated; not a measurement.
{"formula": "C2H10AlN", "space_group": "P2_1/c", "property": "electric field gradients and quadrupole couplings", "method": {"name": "r²SCAN+rVV10", "program": "dft", "known_error": "In our tests on 74 crystals, 83 quadrupole couplings of various elements lay typically 10% from the measured ones, and within 25% four times in five, though small ones can be far off."}, "notes": ["The gradients are for atoms at rest. Vzz is the tensor's principal value of largest size. A coupling is the size of eQVzz/h, for the isotope's tabulated quadrupole moment Q (Stone, IAEA, INDC(NDS)-0833, 2021). A site's number counts its element's sites in the structure's order.", "Our tests had no ²H, and no ¹⁴N in a molecule. Where water or a CH₃, NH₃ or NH₄ group turns, a measured coupling is an average, and can be far smaller.", "The remaining notes are on the crystal's structure and ground state.", "In a crystal of molecules, the gap in r²SCAN+rVV10 was typically 35 to 45% narrower than by G₀W₀ in our tests."], "values": {"sites": {"N": {"Vzz_1e21_V_per_m2": -7.19, "asymmetry": 0.36, "isotope": "14N", "quadrupole_coupling_size_MHz": 3.56, "highest_NQR_line_MHz": 2.99}, "H1": {"Vzz_1e21_V_per_m2": 0.72, "asymmetry": 0.64, "isotope": "2H", "quadrupole_coupling_size_MHz": 0.05, "highest_NQR_line_MHz": 0.045}, "H2": {"Vzz_1e21_V_per_m2": 0.98, "asymmetry": 0.08, "isotope": "2H", "quadrupole_coupling_size_MHz": 0.068, "highest_NQR_line_MHz": 0.052}, "H3": {"Vzz_1e21_V_per_m2": 2.96, "asymmetry": 0.09, "isotope": "2H", "quadrupole_coupling_size_MHz": 0.205, "highest_NQR_line_MHz": 0.158}, "H4": {"Vzz_1e21_V_per_m2": 2.75, "asymmetry": 0.07, "isotope": "2H", "quadrupole_coupling_size_MHz": 0.19, "highest_NQR_line_MHz": 0.146}, "H5": {"Vzz_1e21_V_per_m2": 2.72, "asymmetry": 0.06, "isotope": "2H", "quadrupole_coupling_size_MHz": 0.188, "highest_NQR_line_MHz": 0.144}, "H6": {"Vzz_1e21_V_per_m2": 0.95, "asymmetry": 0.01, "isotope": "2H", "quadrupole_coupling_size_MHz": 0.066, "highest_NQR_line_MHz": 0.05}, "H7": {"Vzz_1e21_V_per_m2": 2.72, "asymmetry": 0.07, "isotope": "2H", "quadrupole_coupling_size_MHz": 0.188, "highest_NQR_line_MHz": 0.144}, "H8": {"Vzz_1e21_V_per_m2": 2.71, "asymmetry": 0.07, "isotope": "2H", "quadrupole_coupling_size_MHz": 0.188, "highest_NQR_line_MHz": 0.144}, "H9": {"Vzz_1e21_V_per_m2": 2.73, "asymmetry": 0.08, "isotope": "2H", "quadrupole_coupling_size_MHz": 0.188, "highest_NQR_line_MHz": 0.145}, "H10": {"Vzz_1e21_V_per_m2": 2.74, "asymmetry": 0.07, "isotope": "2H", "quadrupole_coupling_size_MHz": 0.189, "highest_NQR_line_MHz": 0.145}, "Al": {"Vzz_1e21_V_per_m2": 3.66, "asymmetry": 0.76, "Vzz_axis": "towards a neighbouring N", "isotope": "27Al", "quadrupole_coupling_size_MHz": 13.0, "highest_NQR_line_MHz": 3.57}, "C1": {"Vzz_1e21_V_per_m2": 2.9, "asymmetry": 0.09}, "C2": {"Vzz_1e21_V_per_m2": 2.95, "asymmetry": 0.17}}}, "structure": {"cell": {"a": 8.412, "b": 5.659, "c": 10.906, "beta": 104.49}, "sites": [["N", "4e", 0.2287, 0.1789, 0.3276], ["H", "4e", -0.0004, 0.187, 0.4571], ["H", "4e", 0.0608, 0.7276, 0.8362], ["H", "4e", 0.1281, 0.2545, 0.2667], ["H", "4e", 0.2674, 0.0376, 0.9566], ["H", "4e", 0.2342, 0.5882, 0.694], ["H", "4e", 0.2907, 0.5656, 0.0534], ["H", "4e", 0.3671, 0.0063, 0.8319], ["H", "4e", 0.3622, 0.1599, 0.1867], ["H", "4e", 0.4443, 0.2112, 0.9566], ["H", "4e", 0.4208, 0.5467, 0.8125], ["Al", "4e", 0.1273, 0.5274, 0.9412], ["C", "4e", 0.3332, 0.3683, 0.3974], ["C", "4e", 0.3165, 0.0426, 0.2499]], "relaxed_in": "r²SCAN+rVV10", "starting_structure": "a measured one from the Crystallography Open Database"}, "ground_state": {"method": "r²SCAN+rVV10", "program": "dft", "energy_above_hull_meV_per_atom": 267, "magnetic_order": "none"}, "notes_on_the_results": {"notes": ["By Löwdin's projections, Al's p orbital along the axis of Vzz holds 0.43 electrons, and the two across it 0.63 each on average. These counts move charge from anions to cations, so they compare only between sites with like neighbours, and to about 0.03 electron. In our tests an imbalance of under 0.2 electron followed the gradient poorly.", "The remaining notes are on the crystal's structure and ground state.", "Its volume ends 8% smaller and its cell's b ends 6% shorter than in the measured structure from which it began. The calculation leaves out thermal and zero-point expansion."]}, "run_times": {"this_property": ["r²SCAN+rVV10 single point with electric field gradients (56 atoms, 80 k-points): 12 s on 16 vCPUs (AMD EPYC).", "r²SCAN+rVV10 single point (56 atoms, 80 k-points): 16 s on 16 vCPUs (AMD EPYC).", "Together these used 7.5 vCPU-minutes."]}}